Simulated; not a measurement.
{"formula": "Nb2NiRh3", "space_group": "Cmmm", "property": "plasma frequency and Fermi velocity", "method": {"name": "r²SCAN", "program": "The DFT code and BoltzTraP2 26.3.1", "known_error": "In our tests on 28 metals, its plasma frequencies missed the measured ones by 13% in the median and were mostly too high, most of all in the magnets Fe and FeSn, at 1.7 and 2.6 times the measured."}, "notes": ["BoltzTraP2 interpolated the bands from 2550 irreducible k-points. The sums over the Fermi surface are at 300 K, without spin–orbit coupling. The plasma frequency is Drude's, unscreened. All electrons are taken to have one mean free path λ, which isn't calculated. Correlations that make electrons heavier are left out."], "values": {"plasma_frequency_eV": 3.54, "rms_fermi_velocity_1e5_m_per_s": 3.04, "resistivity_times_mean_free_path_1e-16_ohm_m2": 13.8, "lowest_plasma_frequency_eV": 3.39, "highest_plasma_frequency_eV": 3.74, "resistivity_times_mean_free_path_along_best_axis_1e-16_ohm_m2": 11.9, "resistivity_times_mean_free_path_along_worst_axis_1e-16_ohm_m2": 15.2}, "structure": {"cell": {"a": 3.893, "b": 11.929, "c": 3.732}, "sites": [["Nb", "4i", 0, 0.3456, 0], ["Ni", "2a", 0, 0, 0], ["Rh", "2c", 0.5, 0, 0.5], ["Rh", "4j", 0, 0.1645, 0.5]], "relaxed_in": "r²SCAN", "starting_structure": "a calculated one from the Alexandria database"}, "ground_state": {"method": "r²SCAN", "program": "dft", "energy_above_hull_meV_per_atom": 29, "magnetic_order": "none"}, "notes_on_the_results": {"notes": ["The plasma frequency is 3.74 eV along a, 3.47 along b and 3.39 along c, with a root mean square of 3.54. On their own k-mesh, these sums have 0.75 states per eV and atom at the Fermi level.", "The resistivity times λ is 11.9 × 10⁻¹⁶ Ω m² along a, 14.6 along b and 15.2 along c, with a harmonic mean of 13.8."]}, "run_times": {"this_property": ["r²SCAN single point with band energies, 4 runs (6 atoms, 480 k-points): from 16 s (bands at 156 k-points) to 32 s (bands at 320 k-points) on 4 vCPUs, summing to 88 s.", "r²SCAN single point with band energies, 4 runs (6 atoms, 480 k-points): from 9 s (bands at 375 k-points) to 15 s (bands at 1,017 k-points) on 16 vCPUs (AMD EPYC), summing to 52 s.", "BoltzTraP2, band interpolation and Boltzmann transport, 4 runs (6 atoms, 7 bands): from 5 s (156 irreducible k-points) to 34 s (2,550 irreducible k-points) on 4 vCPUs (Intel Xeon), summing to 53 s.", "Together these used 23 vCPU-minutes."]}}